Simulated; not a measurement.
{"formula": "CsCuZrTe2S", "space_group": "Cmcm", "property": "relaxed structure and formation energy", "method": {"name": "r²SCAN+rVV10", "program": "dft"}, "notes": ["A learned potential took the relaxation's first steps, and DFT finished it. No distortion of lower symmetry was looked for, except any that an order of spins or orbitals brings, so the crystal may be unstable against one.", "The values with spin–orbit coupling rest on a further run, with no atom moved. All the others leave it out. The states at the Fermi level that it has with the coupling are averaged over about 0.1 eV.", "The hull is built from a list of measured and predicted phases of these elements, in the same method. Most of those were relaxed by a learned potential and then loosely by DFT, which in a few left the potential's cell as it was.", "In our tests the cohesive energies of 22 transition metals missed by 0.4 eV per atom on average, and a compound carries its elements' errors in proportion.", "Our list of phases has no other structure of this formula, so none was compared.", "r²SCAN+rVV10 puts Cu's and Ag's filled d levels too high, so such a compound's gap is typically 0.6 to 1.1 eV too narrow, and can close."], "caution": "Some of these results are doubtful; see the notes after them.", "values": {"formation_energy_eV_per_atom": -1.132, "energy_above_hull_meV_per_atom": 28, "cohesive_energy_eV_per_atom": 4.29, "band_gap_eV": 0.07, "gap_is_direct": true, "least_direct_gap_eV": 0.07, "density_g_per_cm3": 5.59, "volume_Å3_per_atom": 28.47, "magnetic_order": "none", "formation_energy_with_spin_orbit_eV_per_atom": -1.128, "band_gap_with_spin_orbit_eV": 0.0, "states_at_fermi_level_with_spin_orbit_per_eV_per_atom": 0.02, "dimensions_of_bonding": 3, "is_polar": false, "nearest_neighbours_Å": {"Cu–S": 2.33, "Cu–Te": 2.57, "Zr–S": 2.67, "Cs–Te": 3.57}, "neighbours": {"Cs": "6 Te (2 at 3.57 and 4 at 3.79 Å) and 2 S at 3.62 Å", "Cu": "2 S at 2.33 Å (119° apart), 2 Te at 2.57 Å and 4 Zr at 3.28 Å [CuS₂Te₂ tetrahedron, angles 103 to 119°]", "Zr": "2 S at 2.67 Å, 4 Te at 2.90 Å and 4 Cu at 3.28 Å [ZrS₂Te₄ octahedron]", "Te": "1 Cu at 2.57 Å, 2 Zr at 2.90 Å and 3 Cs (1 at 3.57 and 2 at 3.79 Å)", "S": "2 Cu at 2.33 Å (119° apart), 2 Zr at 2.67 Å and 2 Cs at 3.62 Å"}, "lowest_mixture_of_other_formulas": [{"formula": "CsCuZrTe3", "space_group": "Pnma", "share_of_atoms": 0.667, "formation_energy_eV_per_atom": -0.979, "structure_is_from": "OQMD"}, {"formula": "CsCuZrS3", "space_group": "Cmcm", "share_of_atoms": 0.333, "formation_energy_eV_per_atom": -1.522, "structure_is_from": "Alexandria"}], "energy_above_that_mixture_meV_per_atom": 28}, "structure": {"cell": {"a": 4.011, "b": 16.628, "c": 10.243}, "sites": [["Cs", "4c", 0, 0.2726, 0.25], ["Cu", "4c", 0, 0.5254, 0.25], ["Zr", "4a", 0, 0, 0], ["Te", "8f", 0, 0.3782, 0.5532], ["S", "4c", 0, 0.9537, 0.25]], "relaxed_in": "r²SCAN+rVV10", "before_relaxation": {"source": "a calculated one from the Open Quantum Materials Database", "space_group": "Cmcm", "cell": {"a": 4.036, "b": 17.092, "c": 10.278}, "sites": [["Cs", "4c", 0, 0.2694, 0.25], ["Cu", "4c", 0, 0.5259, 0.25], ["Zr", "4a", 0, 0, 0], ["Te", "8f", 0, 0.3802, 0.5511], ["S", "4c", 0, 0.9555, 0.25]]}}, "notes_on_the_results": {"notes": ["With a gap as narrow as this crystal's, r²SCAN+rVV10 can put the wrong valley lowest, as it does in Ge.", "Through its 2 Te and 2 S, Cu shares edges with 4 Zr, and corners with 2 Cu (Cu–S–Cu 119°). Through its 4 Te and 2 S, Zr shares edges with 4 Cu and 2 Zr, and corners with 2 Zr (Zr–S–Zr 147°). That count leaves out Cs.", "The formation energy is relative to bcc Cs, fcc Cu, ω-Zr (lower in r²SCAN+rVV10 than its usual form), trigonal Te and orthorhombic S₈.", "No lower state came from starting with parallel spins.", "The band gap is direct, at Γ.", "With spin–orbit coupling any gap is at most 0.01 eV."], "on_the_method": {"known_error": "On compounds with a large volume per atom in our tests, it missed measured formation enthalpies by 0.06 eV per atom and volumes by 1.7% on average. Its competing phases and elements may have used any of our builds. Put on one zero, their energies agreed within 0.13 meV per atom in nine of ten, but about one magnetic run in fifty ended in another state."}}, "run_times": {"relaxation_and_ground_state": ["The learned potential PET-MAD, first guess at the structure, which DFT may not use (12 atoms): 15 s on 4 vCPUs (AMD EPYC).", "r²SCAN+rVV10 single point, 3 runs (12 atoms): from 36 s (48 k-points, spin-polarised) to 48 s (80 k-points) on 4 vCPUs (Intel Xeon), summing to 2.0 min.", "r²SCAN+rVV10 single point, 3 runs (12 atoms): from 12 s (120 k-points, spin-polarised, light settings) to 18 s (270 k-points) on 16 vCPUs, summing to 43 s.", "r²SCAN+rVV10 relaxation, 2 runs (12 atoms): 17 s (120 k-points, 3 steps) and 53 s (81 k-points, 6 steps) on 16 vCPUs (Intel Xeon).", "r²SCAN+rVV10 single point with band energies, 2 runs (12 atoms, 144 k-points): 12 s (bands at 9 k-points) and 30 s (bands at 133 k-points) on 16 vCPUs (Intel Xeon).", "r²SCAN+rVV10+SOC single point with band energies (12 atoms, 80 k-points, bands at 9 k-points): 37 s on 16 vCPUs (Intel Xeon).", "r²SCAN+rVV10+SOC single point with density of states (12 atoms, 81 k-points, 648-point k-mesh for the density of states): 6.3 min on 16 vCPUs (Intel Xeon).", "Together these used 2.7 vCPU-hours."]}}